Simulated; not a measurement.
{"formula": "Ta3SeIBr6", "space_group": "P3m1", "property": "electric field gradients and quadrupole couplings", "method": {"name": "r²SCAN+rVV10", "program": "dft", "known_error": "In our tests on 74 crystals, 83 quadrupole couplings of various elements lay typically 10% from the measured ones, and within 25% four times in five, though small ones can be far off."}, "notes": ["The gradients are for atoms at rest. Vzz is the tensor's principal value of largest size. A coupling is the size of eQVzz/h, for the isotope's tabulated quadrupole moment Q (Stone, IAEA, INDC(NDS)-0833, 2021). A site's number counts its element's sites in the structure's order.", "Spin–orbit coupling is left out, which can move the gradients at and beside Ta and I. In our tests it moved some heavy elements' by next to nothing, and Bi's in Bi₂Se₃ by over half."], "caution": "Some of these results are doubtful; see the notes after them.", "structure": {"cell": {"a": 7.191, "c": 6.487}, "sites": [["Ta", "3d", 0.133, 0.867, 0], ["Se", "1a", 0, 0, 0.294], ["I", "1b", "1/3", "2/3", 0.753], ["Br", "3d", 0.501, 0.499, 0.2149], ["Br", "3d", 0.8322, 0.1678, 0.7409]], "relaxed_in": "r²SCAN+rVV10", "starting_structure": "a calculated one, made by putting other elements into a structure from the Materials Project or the Crystallography Open Database and relaxing it with the learned potential PET-OMat"}, "values": {"sites": {"Ta": {"Vzz_1e21_V_per_m2": -22.7, "asymmetry": 0.09, "isotope": "181Ta", "quadrupole_coupling_size_MHz": 1737, "highest_NQR_line_MHz": 372}, "Se": {"Vzz_1e21_V_per_m2": -0.36, "asymmetry": 0.0}, "I": {"Vzz_1e21_V_per_m2": -8.91, "asymmetry": 0.0, "isotope": "127I", "quadrupole_coupling_size_MHz": 148, "highest_NQR_line_MHz": 44.5}, "Br1": {"Vzz_1e21_V_per_m2": 19.8, "asymmetry": 0.93, "Vzz_axis": "at right angles to c", "isotope": "79Br", "quadrupole_coupling_size_MHz": 148, "highest_NQR_line_MHz": 83.9}, "Br2": {"Vzz_1e21_V_per_m2": -14.2, "asymmetry": 0.68, "Vzz_axis": "at 89° to its shortest bond (to Ta)", "isotope": "79Br", "quadrupole_coupling_size_MHz": 106, "highest_NQR_line_MHz": 56.9}}}, "ground_state": {"method": "r²SCAN+rVV10", "program": "dft", "energy_above_hull_meV_per_atom": 2, "magnetic_order": "none"}, "notes_on_the_results": {"notes": ["By Löwdin's projections, Br1's p orbital along the axis of Vzz holds 1.67 electrons, and the two across it 1.84 each on average; Br2's p orbital along the axis of Vzz holds 1.80 electrons, and the two across it 1.68 each on average. These counts move charge from anions to cations, so they compare only between sites with like neighbours, and to about 0.03 electron. In our tests an imbalance of under 0.2 electron followed the gradient poorly.", "Where the asymmetry is near 1, Vzz's sign and axis say little.", "The remaining notes are on the crystal's structure and ground state.", "At its size, the gap in r²SCAN+rVV10 is typically 20 to 40% too narrow, by our tests, and can be under half the real one."]}, "run_times": {"this_property": ["r²SCAN+rVV10 single point with electric field gradients (11 atoms, 162 k-points): 41 s on 4 vCPUs (Intel Xeon).", "r²SCAN+rVV10 single point (11 atoms, 162 k-points): 52 s on 4 vCPUs (Intel Xeon).", "Together these used 6.2 vCPU-minutes."]}}